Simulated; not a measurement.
{"formula": "SiO2", "space_group": "P2_1/c", "property": "surface energy and band edges", "of": {"face": "(0 0 1)", "termination": "O, with SiO at 1.15 Å beneath it as cut"}, "method": {"name": "r²SCAN on a slab, with HSE06 for the band edges that are marked so", "program": "dft", "known_error": "In our tests on ten faces, ionisation energies were on average 0.4 eV off in HSE06 and 0.8 in r²SCAN, and up to 1.1 and 1.7 too low (MgO), and seven faces' affinities 0.3 and 0.4 eV off on average, and up to 0.9 and 1.2; the surface energy is untested."}, "notes": ["The cut parts groups that share a corner in the crystal, and leaves the bridging O on only one of them. Such a face may bond again in a way that wasn't found, and lie much lower.", "The band edges are the crystal's own, and leave out the face's states in the gap.", "The cut breaks 4.8 Si–O (1.61 Å) bonds per nm², for the two new faces together.", "The slab is bare and stoichiometric. A learned potential (PET-OMat) chose its cut and starting positions, from which r²SCAN relaxed it, with its middle held. A reconstruction may have been missed.", "The remaining notes are on the crystal's structure and ground state.", "The gap in r²SCAN is typically 20 to 30% too narrow, by our tests."], "caution": "Some of these results are doubtful; see the notes after them.", "values": {"surface_energy_J_per_m2": 1.72, "ionisation_energy_eV": 7.65, "electron_affinity_eV": 1.32, "ionisation_energy_hse06_eV": 8.52, "electron_affinity_hse06_eV": 1.02, "gap_at_face_eV": 5.0, "empty_surface_states_below_conduction_bottom_eV": 1.32, "tensile_surface_stress_averaged_over_directions_N_per_m": -0.2, "outer_atoms_move_out_from_slab_middle_A": {"O": -1.21}}, "measured": ["Measured on SiO2 (phase not stated): electron affinity 0.9 eV.", "Measured on SiO2 (amorphous): electron affinity 0.9 eV (298 K).", "Measured on SiO2 (amorphous): ionisation energy 9.4 eV.", "Measured on SiO2 (phase not stated): mean surface energy 0.307 J/m² (silica).", "Measured on SiO2 (phase not stated): mean surface energy 0.287 J/m² (surface free energy in vacuo).", "Measured on SiO2 (amorphous): mean surface energy 0.259 J/m² (296 K, surface in air, HF solution calorimetry)."], "structure": {"cell": {"a": 8.524, "b": 4.939, "c": 9.796, "beta": 124.09}, "sites": [["Si", "4e", 0.1241, 0.107, 0.2876], ["Si", "4e", 0.374, 0.2414, 0.6628], ["O", "4e", 0.057, 0.7041, 0.768], ["O", "4e", 0.1988, 0.1602, 0.1708], ["O", "4e", 0.2959, 0.164, 0.4754], ["O", "4e", 0.4723, 0.5197, 0.2796]], "relaxed_in": "r²SCAN", "starting_structure": "a calculated one from the Materials Project", "slab": {"atoms": 72, "thickness_A": 24.3, "surface_cell": {"a": 4.94, "b": 8.52, "gamma": 90.0}}}, "ground_state": {"method": "r²SCAN", "program": "dft", "energy_above_hull_meV_per_atom": 8, "magnetic_order": "none"}, "notes_on_the_results": {"notes": ["Relaxing forms new Si–O bonds of 1.74 Å in place of severed ones.", "It moves O atoms by up to 1.7 Å, so the values are of a face that has rearranged, and may no longer end as it was cut.", "The gap is wider than any in our tests, so the band edges may be off by more than in those.", "The remaining notes are on the crystal's structure and ground state.", "The crystal lies 8 meV per atom above another structure of this formula, a measured one (COD 9005017) in space group P3_221."]}, "run_times": {"this_property": ["The learned potential PET-OMat, first guess at the structure, which DFT may not use (24 atoms): 9 s on 4 vCPUs (Intel Xeon).", "The learned potential PET-OMat, screening and relaxations of candidate slabs, 3 runs (at most 128 atoms): from 2.9 min (1 face) to 17 min (14 faces) on 16 vCPUs (AMD EPYC), summing to 27 min.", "r²SCAN relaxation in a fixed cell, 7 runs (8 k-points, cell with vacuum): from 32 s (72 atoms, 6 steps) to 90 s (48 atoms, 25 steps) on 16 vCPUs (AMD EPYC), summing to 6.1 min.", "r²SCAN single point, 8 runs (cell with vacuum): from 11 s (48 atoms, 6 k-points) to 24 s (72 atoms, 15 k-points) on 16 vCPUs (AMD EPYC), summing to 2.3 min.", "r²SCAN single point, 4 runs: from 13 s (24 atoms, 45 k-points) to 23 s (48 atoms, 6 k-points, cell with vacuum) on 4 vCPUs (AMD EPYC), summing to 75 s.", "r²SCAN single point with band energies, 2 runs (72 atoms, 15 k-points, cell with vacuum): 42 s (bands at 29 k-points) and 43 s (bands at 18 k-points) on 16 vCPUs (AMD EPYC).", "r²SCAN single point with band energies, 2 runs (24 atoms, bands at 1 k-point): 13 s (16 k-points) and 13 s (30 k-points) on 4 vCPUs (AMD EPYC).", "HSE06 single point, 3 runs: from 13 s (24 atoms, 16 k-points) to 55 s (48 atoms, 6 k-points, cell with vacuum) on 16 vCPUs (AMD EPYC), summing to 1.9 min.", "Together these used 10 vCPU-hours.", "These runs were for 5 cuts of its faces together."]}}